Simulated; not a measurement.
{"material": "amorphous Ti₆₂Pb₃₈ oxide", "nominal_atomic_percent": {"O": 61.83, "Pb": 14.5, "Ti": 23.66}, "how_its_cells_were_made": "The learned potential PET-MAD-S 1.6 cooled 6 melts of about 101 atoms (starting temperature 3200 to 3700 K) at 70 to 81 K/ps, with its pressure corrected to DFT's, to 45% of their starting temperature, and then to 300 K in a few ps. VASP, in r²SCAN+rVV10 without spin, then relaxed each glass's atoms and volume at 0 K. Springs kept the hot anions from pairing. So fast a quench leaves more disorder than a real glass has, and the composition may really crystallise or unmix.", "cell": "Number 6 of 6. One cell's values scatter about the glass's.", "atoms_in_the_cell": {"O": 62, "Pb": 14, "Ti": 24}, "structure": {"method": "A learned potential's quench, last relaxed in r²SCAN+rVV10 by our DFT code.", "cubic_cell_side_angstrom": 11.344, "positions_angstrom": {"O": [[1.87, 2.97, 3.63], [2.77, 6.07, 10.95], [7.22, 0.7, 2.83], [1.18, 1.28, 7.67], [10.02, 3.38, 11.1], [1.69, 2.61, 9.86], [4.37, 1.81, 2.8], [8.67, 0.91, 5.87], [8.14, 9.84, 0.94], [7.17, 5.23, 0.18], [4.4, 3.91, 10.62], [6.6, 3.58, 9.48], [2.4, 5.95, 5.56], [0.65, 11.29, 4.96], [0.14, 2.43, 1.84], [10.51, 8.85, 11.01], [4.1, 10.5, 7.37], [9.21, 0.96, 0.66], [5.31, 3.95, 1.83], [4.07, 4.14, 4.37], [6.83, 9.86, 6.43], [7.91, 3.33, 1.78], [9.1, 3.23, 4.7], [3.38, 8.75, 9.78], [0.76, 9.64, 7.56], [5.24, 1.1, 5.99], [0.4, 4.83, 4.39], [1.08, 3.9, 6.86], [9.68, 9.57, 6.19], [9.65, 6.26, 0.42], [0.25, 6.56, 7.11], [10.92, 10.44, 2.06], [7.06, 0.84, 7.99], [8.99, 10.5, 8.63], [5.23, 11.12, 9.67], [8.06, 8.04, 10.11], [3.46, 7.8, 1.65], [1.02, 8.44, 4.99], [3.0, 4.39, 8.65], [10.21, 6.84, 4.62], [3.12, 2.78, 6.14], [5.52, 8.48, 11.32], [2.67, 3.25, 1.01], [8.68, 9.81, 3.57], [10.12, 4.56, 2.45], [6.51, 2.72, 4.25], [4.4, 10.49, 1.2], [8.1, 5.53, 3.57], [7.87, 7.29, 1.73], [0.75, 5.05, 9.55], [1.88, 9.92, 0.3], [0.82, 4.91, 0.7], [9.63, 1.27, 3.15], [4.07, 1.99, 8.48], [9.63, 4.96, 6.4], [2.41, 5.24, 2.65], [5.05, 5.97, 8.71], [10.25, 2.95, 8.13], [6.09, 1.86, 0.45], [9.75, 5.52, 9.14], [5.57, 3.81, 6.9], [0.74, 7.56, 1.64]], "Pb": [[5.51, 8.74, 9.07], [4.88, 10.38, 5.29], [8.32, 8.1, 4.91], [6.21, 8.99, 2.06], [11.01, 1.58, 9.72], [2.55, 6.66, 8.58], [7.59, 0.08, 10.46], [11.14, 1.99, 5.93], [7.98, 3.03, 7.41], [7.5, 5.97, 9.3], [3.94, 1.02, 11.33], [1.37, 0.67, 2.85], [2.27, 10.62, 8.86], [10.18, 8.55, 8.57]], "Ti": [[6.08, 3.72, 11.33], [9.58, 2.49, 1.47], [4.97, 2.89, 5.49], [9.66, 5.03, 4.38], [8.36, 5.44, 1.73], [0.41, 9.21, 0.96], [3.65, 3.6, 2.55], [2.29, 2.69, 7.91], [5.17, 0.62, 8.0], [2.33, 4.18, 10.7], [8.84, 8.12, 0.32], [3.75, 9.04, 0.32], [8.19, 10.85, 7.02], [4.89, 4.22, 8.69], [0.18, 9.8, 5.83], [2.21, 6.51, 1.33], [0.65, 6.68, 5.35], [10.67, 5.04, 10.77], [10.83, 4.84, 7.74], [2.23, 4.2, 5.17], [0.7, 4.08, 2.47], [9.09, 10.94, 2.3], [6.13, 2.14, 2.42], [8.2, 1.75, 4.3]]}}, "density": {"method": "The volume that VASP's r²SCAN+rVV10 gave after the learned potential's quench.", "known_error": "It was 4% from the measured density (root mean square) in 45 oxide glasses and dense films.", "g_per_cm3": 5.73}, "thermal_conductivity": {"method": "Calculated by the harmonic theory of Allen and Feldman, in r²SCAN+rVV10 without spin, by our plane-wave PAW DFT code. That relaxed the cell's atoms again at its volume, to 0.003 eV/Å, and found its force constants by perturbation theory, at 500 eV and Γ. They were interpolated to 4×4×4 wavevectors, with the long-ranged forces of the Born charges. A mode's diffusivity sums its couplings to the others by the heat flux, and we gave that sum's delta function a Gaussian's standard deviation of 1 meV, which is four spacings of the lower half of the modes. The modes have Bose–Einstein statistics, and the structure is frozen at every temperature. Anharmonicity, the long free paths of sound waves, any electrons' heat and a film's interfaces are left out.", "known_error": "It usually reads low, and it failed its check on films. For about 55 bulk oxide glasses at room temperature, it gave a median 0.8 of the measured value, and 0.65 to 1.1 for eight in ten. About a quarter of those were measured as diffusivities, which we multiplied by our own heat capacities. For 19 oxide and nitride films the median was 0.8 too, but that range was 0.5 to 1.6, and it predicted the changes between one laboratory's films no better than assuming none. In–Zn and In–Ga–Zn oxides read 0.45 to 0.75, and no oxide of Hf or Zr could be checked. Other temperatures are nearly unchecked, and the cold values can be much lower still, as Si₃N₄'s was at 100 K.", "at_300_k_w_per_m_k": 0.656, "along_x_y_and_z_at_300_k_w_per_m_k": [0.715, 0.593, 0.659], "by_temperature_w_per_m_k": {"100 K": 0.299, "150 K": 0.433, "200 K": 0.533, "250 K": 0.604, "300 K": 0.656, "400 K": 0.72, "500 K": 0.756, "600 K": 0.778}}, "dielectric_response": {"method": "Perturbation theory in r²SCAN+rVV10 by our DFT code, on a shifted 2×2×2 mesh, with the ions' part from the harmonic modes at Γ. One soft mode can dominate that part in a cell.", "known_error": "These weren't themselves checked against measurements. In 356 oxide cells both constants were a median 2% above those of a method in VASP, whose static constant erred by about 25% against measured oxides. That one was 1.6 to 1.8 times too high for five of nine films with much La or Zr, and only 0.4 to 0.6 of the four highest measured constants, those of Nb₂O₅, SrTa₂O₆, LaLuO₃ and a bismuth borate.", "electronic_dielectric_constant": 5.07, "static_dielectric_constant": 27.2, "mean_born_charges_e": {"O": -2.6, "Pb": 3.23, "Ti": 4.84}}, "run_times": ["r²SCAN+rVV10 relaxation, perturbation theory with a field and Allen–Feldman sums in our DFT code (100 atoms): 644 s on 16 vCPUs (AMD EPYC)."]}